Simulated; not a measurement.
{"film": "amorphous InGaZnO₄ (cooled at 270 K/ps)", "defect": "none", "method": "Plane-wave PAW DFT in VASP 6.6.1, with the potentials In_d, Ga_d_GW, Zn, O and H, at 450 eV, in a periodic amorphous cell of about 72 metal atoms, made self-consistent at the one k-point (¼, ¼, ¼). Each run begins with a rough one in PBEsol, which in a charged cell gives a BRMIX warning, as it starts from neutral atoms. Every run is a single point at a structure that r²SCAN relaxed in our DFT code, in a cell that a learned potential had quenched. r²SCAN and LAK are meta-GGAs, and HSE06 is a screened hybrid. A quadrupole coupling, as NMR sees it, is C_Q = eQV_zz/h, where V_zz is the largest principal value in size of the electric field gradient at the nucleus, with the atoms at rest and no spin. η is that tensor's asymmetry, from 0 to 1, and near 1 the sign of C_Q means little. Q is 2.85783 for ²H, −25.58 for ¹⁷O, 772 for ¹¹⁵In, 107 for ⁷¹Ga and 122 for ⁶⁷Zn, in mb (Pyykkö, Mol. Phys. 116, 1328, 2018), the last good to 8%. The cores are frozen, so their polarisation is left out. Semicore r²SCAN frees the s and p shells under the metals' d shells, with their _sv_GW potentials at 520 eV. In, Ga and Zn count as bonded to O within 2.65, 2.35 and 2.5 Å, and to H within 2.45, 2.2 and 2.25, and H to O within 1.3.", "film's_making": "The film is modelled by 8 cubic, periodic and stoichiometric cells of 168 atoms, with no surface and no hydrogen of their own. A learned potential cooled each from a melt, at 270 K/ps from 1,900 to 700 K, at no pressure. r²SCAN relaxed the cells to zero pressure, though a cube keeps a shear stress of about 1 GPa, and aged them: it put a vacancy (neutral, and +2) or a proton at each O, or a hydride beside each metal atom, relaxed, undid that and relaxed again, and kept any form that was over 0.04 eV lower with no O–O or metal–metal bond. A wider search can still find lower ones. A sputtered or ALD film isn't made so, and its structure may differ.", "known_errors": "Against PySCF's r²SCAN with all electrons in 11 small molecules, the gradients at In, Ga and Zn were on average 10 to 12% too small with the usual potentials, and 2 to 4% with semicore ones, which free the next s and p shells. With either they were about 4% too small at O, and 3% too large at H. In four cells of amorphous InGaZnO₄, semicore potentials raised In's by 10%, Ga's by 9% and Zn's by 4%. No value here is corrected for that. In five defects' cells with the usual potentials, a cutoff of 600 eV or four k-points moved an element's in r²SCAN by under 1% on average. No larger cell was tried, and no second code has repeated a film.", "lab_check": "Against seven measured couplings of Zn, Ga and O in crystalline oxides and hydroxides, r²SCAN's median miss was 20%, which misses our bar of 15%, LAK's 20% and HSE06's 18%. r²SCAN's were 20 to 26% too small at three Ga, 43% at the one Zn, and up to 17% too large at three O. With semicore potentials, which we tried afterwards, its median miss was 18%. We found none at In or H, or in a film.", "series": "Quadrupole couplings: perfect cells of amorphous InGaZnO₄ (cooled at 270 K/ps)", "cell": {"name": "cell 3", "atoms": "In24 Ga24 Zn24 O96", "side_Å": 13.01, "film's_density_g/cm³": 5.75}, "¹¹⁵In": {"columns": "the atom (and its neighbours), its shortest and longest bonds in Å, C_Q in MHz in r²SCAN, LAK, HSE06 and semicore r²SCAN, and η in r²SCAN", "rows": ["0 (6 O) 2.10 2.30 -94 -93 -101 -114 0.59", "1 (5 O) 2.03 2.29 -229 -226 -240 -236 0.38", "2 (5 O) 2.04 2.27 245 242 260 290 0.98", "3 (6 O) 2.07 2.42 227 226 238 243 0.73", "4 (6 O) 2.11 2.39 -227 -225 -239 -251 0.79", "5 (5 O) 2.00 2.35 292 290 307 -312 0.98", "6 (5 O) 2.04 2.24 359 355 377 388 0.55", "7 (6 O) 2.02 2.45 357 353 374 376 0.82", "8 (6 O) 2.14 2.24 -83 -81 -87 -103 0.54", "9 (5 O) 2.04 2.24 -234 -231 -247 -253 0.67", "10 (6 O) 2.02 2.30 288 283 302 313 0.94", "11 (6 O) 2.07 2.55 253 251 266 276 0.90", "12 (6 O) 2.12 2.35 158 155 165 175 0.94", "13 (6 O) 2.02 2.37 -229 -229 -242 -243 0.31", "14 (5 O) 2.09 2.23 234 233 245 251 0.48", "15 (6 O) 2.03 2.27 234 233 247 241 0.67", "16 (5 O) 2.03 2.20 218 215 233 237 0.44", "17 (5 O) 2.04 2.25 -214 -212 -224 -227 0.45", "18 (5 O) 2.09 2.24 295 291 310 324 0.80", "19 (5 O) 2.03 2.42 235 231 247 260 0.56", "20 (6 O) 2.10 2.33 154 152 163 173 0.92", "21 (5 O) 2.09 2.20 207 204 221 238 0.96", "22 (5 O) 2.03 2.20 -215 -212 -228 -235 0.80", "23 (6 O) 2.06 2.56 40 38 44 45 0.70"], "mean_size_of_C_Q_MHz": {"all": {"r²SCAN": 222, "LAK": 219, "HSE06": 234, "semicore r²SCAN": 242}, "the 12 with 5 O": {"r²SCAN": 248, "LAK": 245, "HSE06": 262, "semicore r²SCAN": 271}, "the 12 with 6 O": {"r²SCAN": 195, "LAK": 193, "HSE06": 206, "semicore r²SCAN": 213}}}, "⁷¹Ga": {"columns": "the atom (and its neighbours), its shortest and longest bonds in Å, C_Q in MHz in r²SCAN, LAK, HSE06 and semicore r²SCAN, and η in r²SCAN", "rows": ["24 (4 O) 1.78 1.94 -25.0 -25.0 -26.2 -27.7 0.41", "25 (4 O) 1.82 1.88 -16.2 -16.2 -17.0 -18.0 0.85", "26 (5 O) 1.82 2.12 23.8 24.2 24.6 25.5 0.91", "27 (4 O) 1.82 1.90 11.9 11.9 -12.4 12.8 0.99", "28 (4 O) 1.80 1.86 12.0 12.1 12.5 13.5 0.60", "29 (5 O) 1.83 2.09 -17.6 -17.9 -18.5 -19.0 0.60", "30 (4 O) 1.83 1.86 9.4 9.5 10.0 10.0 0.47", "31 (4 O) 1.82 1.87 8.4 8.4 8.8 9.1 0.41", "32 (4 O) 1.81 1.86 -8.8 -8.7 -9.1 -9.5 0.50", "33 (4 O) 1.84 1.93 23.7 23.7 24.5 25.4 0.29", "34 (4 O) 1.79 1.90 -17.1 -17.0 -17.9 -18.7 0.94", "35 (4 O) 1.84 1.91 13.5 13.3 13.7 15.2 0.45", "36 (4 O) 1.80 1.92 19.7 19.8 20.4 21.1 0.77", "37 (4 O) 1.83 1.87 -15.5 -15.3 -15.8 -17.1 0.95", "38 (4 O) 1.80 1.94 20.5 20.7 21.6 22.4 0.68", "39 (4 O) 1.77 1.89 -23.7 -23.6 -25.1 -26.1 0.39", "40 (5 O) 1.84 2.15 -16.3 -16.5 -17.0 -17.7 0.31", "41 (4 O) 1.83 1.88 14.1 14.2 14.6 15.4 0.38", "42 (4 O) 1.81 1.89 14.8 14.8 15.5 16.5 0.66", "43 (5 O) 1.85 2.03 11.6 11.7 12.1 -12.7 1.00", "44 (5 O) 1.84 2.15 -9.2 -9.3 -9.7 -9.7 0.92", "45 (5 O) 1.85 2.03 -18.2 -18.4 -19.0 -19.5 0.19", "46 (4 O) 1.81 1.94 22.7 22.6 23.5 24.4 0.37", "47 (4 O) 1.83 1.96 20.0 20.0 21.0 22.0 0.30"], "mean_size_of_C_Q_MHz": {"all": {"r²SCAN": 16.4, "LAK": 16.4, "HSE06": 17.1, "semicore r²SCAN": 17.9}, "the 18 with 4 O": {"r²SCAN": 16.5, "LAK": 16.5, "HSE06": 17.2, "semicore r²SCAN": 18.1}, "the 6 with 5 O": {"r²SCAN": 16.1, "LAK": 16.3, "HSE06": 16.8, "semicore r²SCAN": 17.4}}}, "⁶⁷Zn": {"columns": "the atom (and its neighbours), its shortest and longest bonds in Å, C_Q in MHz in r²SCAN, LAK, HSE06 and semicore r²SCAN, and η in r²SCAN", "rows": ["48 (4 O) 1.91 2.05 10.1 10.2 10.5 10.7 0.90", "49 (4 O) 1.92 2.03 20.5 20.9 20.9 20.8 0.46", "50 (5 O) 2.02 2.21 18.3 18.8 18.4 19.5 0.27", "51 (5 O) 1.94 2.24 23.9 24.4 24.0 25.3 0.26", "52 (4 O) 1.88 2.19 -23.1 -23.4 -23.9 -23.1 0.88", "53 (4 O) 1.92 2.26 32.4 33.2 33.0 33.2 0.14", "54 (4 O) 1.92 2.13 28.1 28.7 28.3 29.5 0.86", "55 (4 O) 2.00 2.01 16.1 16.5 16.4 17.0 0.37", "56 (4 O) 1.95 2.02 -21.2 -21.5 -22.2 -22.0 0.53", "57 (5 O) 1.92 2.24 -25.9 -26.4 -26.9 -26.7 0.37", "58 (4 O) 1.87 2.10 22.6 22.9 23.1 22.7 0.38", "59 (3 O) 1.84 1.97 47.3 48.3 48.1 48.9 0.44", "60 (4 O) 1.94 2.02 -8.0 -8.2 -8.3 -7.8 0.63", "61 (4 O) 1.94 2.14 16.4 16.7 16.7 16.4 0.30", "62 (4 O) 1.91 1.95 13.0 13.2 13.0 12.9 0.45", "63 (4 O) 1.89 2.09 21.3 21.6 21.9 21.6 0.57", "64 (5 O) 1.92 2.13 -24.2 -24.5 -25.1 -24.8 0.36", "65 (4 O) 1.87 2.01 -21.8 -22.1 -22.6 -22.3 0.78", "66 (4 O) 1.91 2.06 -18.9 -19.0 -19.6 -19.4 0.65", "67 (5 O) 1.95 2.29 21.5 22.1 -22.2 22.4 0.99", "68 (4 O) 1.94 2.10 25.1 25.6 25.6 26.1 0.38", "69 (4 O) 1.92 2.19 28.6 29.3 29.1 29.4 0.33", "70 (4 O) 1.88 2.47 44.9 45.9 45.6 46.8 0.49", "71 (4 O) 1.94 2.08 15.8 16.0 16.3 16.1 0.45"], "mean_size_of_C_Q_MHz": {"all": {"r²SCAN": 22.9, "LAK": 23.3, "HSE06": 23.4, "semicore r²SCAN": 23.6}, "the 18 with 4 O": {"r²SCAN": 21.5, "LAK": 21.9, "HSE06": 22.1, "semicore r²SCAN": 22.1}, "the 5 with 5 O": {"r²SCAN": 22.8, "LAK": 23.2, "HSE06": 23.3, "semicore r²SCAN": 23.7}}}, "¹⁷O": {"columns": "the atom (and its neighbours), its shortest and longest bonds in Å, C_Q in MHz in r²SCAN, LAK, HSE06 and semicore r²SCAN, and η in r²SCAN", "rows": ["72 (GaZn3) 1.87 2.12 2.03 1.94 2.10 2.03 0.60", "73 (In2Ga2) 1.89 2.23 -2.00 -1.91 -2.06 -2.01 0.81", "74 (In2GaZn) 1.85 2.47 -3.51 -3.32 -3.67 -3.51 0.95", "75 (InGa2) 1.86 2.09 5.64 5.29 5.84 5.64 0.07", "76 (In2GaZn) 1.85 2.27 -2.15 -2.00 -2.27 -2.15 0.07", "77 (In3Zn) 2.01 2.19 -2.55 -2.40 -2.69 -2.54 0.90", "78 (InGaZn2) 1.87 2.19 -2.05 -1.96 -2.14 -2.05 0.70", "79 (GaZn3) 1.90 2.06 2.32 2.25 2.37 2.32 0.61", "80 (InZn2) 1.91 2.03 4.64 4.11 4.90 4.65 0.66", "81 (In2GaZn) 1.84 2.42 5.24 4.82 5.48 5.26 0.55", "82 (InGaZn) 2.01 2.12 3.10 2.86 3.28 3.09 0.15", "83 (InGaZn) 1.84 2.10 -4.10 -3.84 -4.30 -4.11 0.98", "84 (In2Ga) 1.86 2.11 4.43 4.07 4.65 4.45 0.88", "85 (In4) 2.18 2.27 -3.55 -3.36 -3.68 -3.53 0.81", "86 (In3Ga) 1.90 2.36 -2.86 -2.76 -2.92 -2.87 0.29", "87 (GaZn3) 1.97 2.03 -3.01 -2.87 -3.08 -3.00 0.47", "88 (InGaZn) 1.83 2.18 -4.37 -4.12 -4.56 -4.37 0.86", "89 (In2Ga2) 1.99 2.16 3.20 3.02 3.33 3.19 0.72", "90 (In3Ga) 1.95 2.29 -2.49 -2.39 -2.57 -2.49 0.68", "91 (Ga2Zn) 1.87 2.00 5.58 5.37 5.67 5.59 0.29", "92 (InGaZn) 1.80 2.15 5.58 5.23 5.74 5.58 0.33", "93 (In2GaZn) 1.94 2.24 -1.57 -1.45 -1.65 -1.55 0.88", "94 (In4) 2.11 2.39 2.49 2.34 2.61 2.47 0.93", "95 (In2Zn2) 1.92 2.21 3.66 3.39 3.83 3.65 0.66", "96 (InGaZn2) 1.88 2.18 2.33 2.27 2.44 2.33 0.54", "97 (InGaZn) 1.91 2.04 5.62 5.29 5.81 5.61 0.47", "98 (In2GaZn) 1.94 2.23 3.76 3.39 3.99 3.76 0.45", "99 (InGaZn) 1.85 2.08 4.36 4.07 4.56 4.37 0.46", "100 (In3Ga) 1.82 2.56 -4.64 -4.38 -4.83 -4.65 0.66", "101 (In2Ga) 1.82 2.18 5.34 4.90 5.57 5.35 0.51", "102 (InGa2) 1.84 2.12 5.12 4.69 5.37 5.13 0.60", "103 (InGa2) 1.84 2.24 4.10 3.74 4.30 4.11 0.13", "104 (Ga2Zn) 1.83 1.96 5.04 4.71 5.21 5.04 0.77", "105 (In2GaZn) 1.98 2.18 -1.40 1.35 -1.51 -1.39 0.95", "106 (Ga3) 1.82 2.09 5.13 4.87 5.23 5.15 0.06", "107 (InGa2) 1.84 2.13 5.82 5.38 6.06 5.83 0.56", "108 (In2Zn) 1.95 2.07 -4.90 -4.45 -5.22 -4.90 0.69", "109 (Zn4) 1.95 2.02 2.21 2.00 2.33 2.20 0.52", "110 (In2Ga) 1.83 2.30 5.22 4.82 5.46 5.22 0.51", "111 (InZn3) 1.90 2.27 1.42 1.33 1.43 1.40 0.62", "112 (InGa2Zn) 1.85 2.17 1.96 1.91 2.02 1.97 0.74", "113 (InGaZn) 1.83 2.04 6.01 5.51 6.25 6.00 0.36", "114 (InGa2) 1.93 2.08 -4.11 -3.82 -4.30 -4.10 0.95", "115 (In2Zn2) 1.99 2.09 -2.33 -2.10 -2.58 -2.32 0.65", "116 (InGa2) 1.84 2.21 6.70 6.24 6.94 6.72 0.32", "117 (In2Zn) 1.91 2.10 5.39 5.03 5.57 5.39 0.60", "118 (InGaZn) 1.82 2.06 -4.87 -4.63 -5.06 -4.87 0.89", "119 (In3Zn) 2.00 2.20 3.33 3.03 3.54 3.32 0.70", "120 (Ga2Zn) 1.83 1.92 5.60 5.23 5.76 5.61 0.27", "121 (In2Zn2) 2.00 2.27 -2.22 -2.14 -2.29 -2.22 0.94", "122 (In2GaZn) 1.89 2.29 2.26 2.15 2.37 2.25 0.92", "123 (InZn3) 1.92 2.12 2.44 2.27 2.53 2.43 0.82", "124 (Ga2Zn) 1.84 1.91 4.63 4.25 4.85 4.64 0.16", "125 (Ga2Zn) 1.81 2.02 5.35 5.02 5.50 5.36 0.63", "126 (In2Ga) 1.86 2.13 4.65 4.30 4.89 4.64 0.53", "127 (Ga2Zn) 1.84 1.95 4.11 3.92 4.24 4.12 0.61", "128 (In2Zn2) 1.92 2.30 0.88 0.89 0.92 0.89 0.83", "129 (In3Zn) 2.03 2.30 -1.57 -1.37 -1.73 -1.57 0.57", "130 (InGaZn) 1.82 2.04 5.83 5.36 6.06 5.83 0.49", "131 (In3Zn) 2.06 2.19 3.30 3.01 3.52 3.31 0.19", "132 (In2Ga) 1.84 2.19 4.14 3.86 4.35 4.15 0.36", "133 (InGaZn) 1.85 2.07 4.75 4.33 4.98 4.76 0.58", "134 (In2GaZn) 2.02 2.24 -2.40 -2.25 -2.59 -2.40 0.84", "135 (Ga2Zn2) 1.84 2.24 -2.99 -2.85 -3.10 -2.99 0.61", "136 (In2GaZn) 1.86 2.35 -1.89 -1.82 -1.88 -1.87 0.47", "137 (GaZn2) 1.80 1.97 4.02 3.64 4.25 4.01 0.73", "138 (In2Ga) 1.87 2.10 5.99 5.51 6.28 5.97 0.47", "139 (In3Ga) 1.87 2.33 2.68 2.53 2.78 2.68 0.77", "140 (In2GaZn) 1.89 2.35 3.06 2.93 3.19 3.07 0.90", "141 (InGaZn2) 1.83 2.24 2.76 2.56 2.91 2.78 0.49", "142 (GaZn2) 1.86 1.99 4.81 4.54 4.95 4.79 0.61", "143 (In2GaZn) 2.02 2.15 -2.95 -2.78 -3.10 -2.94 0.72", "144 (Ga2) 1.77 1.78 -6.83 -6.35 -7.11 -6.85 0.23", "145 (InGa2) 1.81 2.27 4.63 4.27 4.86 4.66 0.61", "146 (In2Ga) 1.86 2.16 5.46 5.09 5.77 5.46 0.60", "147 (InZn2) 1.87 2.03 4.22 3.74 4.47 4.22 0.95", "148 (InGaZn2) 1.85 2.45 2.47 2.28 2.59 2.48 0.41", "149 (InGaZn2) 1.92 2.26 -1.00 -0.97 -1.07 -1.01 0.70", "150 (InGaZn) 1.79 2.13 5.00 4.54 5.21 5.00 0.85", "151 (InZn2) 1.84 2.03 4.09 3.73 4.26 4.10 0.64", "152 (GaZn3) 1.83 2.08 -1.73 -1.57 -1.89 -1.75 0.36", "153 (In3Zn) 1.95 2.24 1.74 1.63 1.80 1.74 0.55", "154 (Ga2Zn) 1.81 1.91 4.79 4.38 4.97 4.80 0.84", "155 (In3) 2.00 2.10 6.13 5.69 6.40 6.13 0.45", "156 (GaZn3) 1.83 2.24 -3.08 -3.01 -3.19 -3.10 0.84", "157 (InGa2) 1.87 2.13 3.87 3.68 4.01 3.86 0.33", "158 (Ga2Zn) 1.80 1.97 5.12 4.83 5.25 5.13 0.34", "159 (In2Ga) 1.90 2.42 -3.93 -3.75 -4.07 -3.93 0.99", "160 (GaZn2) 1.83 1.91 5.18 4.88 5.33 5.18 0.58", "161 (Ga3) 1.84 1.96 6.61 6.20 6.79 6.62 0.26", "162 (In2Ga) 1.82 2.18 4.54 4.18 4.80 4.57 0.27", "163 (Ga2Zn2) 1.90 2.26 4.39 4.21 4.50 4.40 0.73", "164 (In3Zn) 1.99 2.37 -2.46 -2.33 -2.63 -2.46 0.46", "165 (In2Ga2) 1.88 2.55 3.30 3.13 3.43 3.30 0.44", "166 (InGa2) 1.86 2.23 5.40 5.04 5.61 5.41 0.10", "167 (In2Zn2) 1.87 2.22 -1.80 -1.67 -1.90 -1.77 0.43"], "mean_size_of_C_Q_MHz": {"all": {"r²SCAN": 3.82, "LAK": 3.56, "HSE06": 3.98, "semicore r²SCAN": 3.82}, "the 48 with 3 metals": {"r²SCAN": 4.96, "LAK": 4.6, "HSE06": 5.16, "semicore r²SCAN": 4.96}, "the 47 with 4 metals": {"r²SCAN": 2.58, "LAK": 2.43, "HSE06": 2.7, "semicore r²SCAN": 2.58}}}, "run_times": ["r²SCAN ground state, with core levels and field gradients, in VASP (168 atoms): 626 s on 16 vCPUs (AMD EPYC).", "LAK ground state, with core levels and field gradients, in VASP (168 atoms): 549 s on 16 vCPUs (Intel Xeon).", "HSE06 ground state, with core levels and field gradients, in VASP (168 atoms): 3,646 s on 16 vCPUs (AMD EPYC).", "semicore r²SCAN ground state, with core levels and field gradients, in VASP (168 atoms): 2,053 s on 16 vCPUs (Intel Xeon)."]}